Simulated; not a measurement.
{"series": "Exchange of X in Sn(NMe2)3X with H2O, in the gas", "what_changes": "the ligand X", "about": "These values are gathered from the members' own records, and the series may have further members that aren't given here. A pair of members is compared in the methods that have both. The methods disagree on it if two put it in opposite orders, each by more than any stated margin, and it's otherwise too close to tell if one is within that margin. Signs are counted likewise. A percentage is null where the mean size is within the margin. Agreement between methods doesn't show that they're right.", "quantities": [{"quantity": "the reaction's enthalpy at 298 K, in kJ/mol", "methods_and_checks": ["Single points, in Gaussian bases, on PBE0-D3(BJ) structures, with shared vibrational and spin–orbit terms. CCSD(T) is in a triple-zeta basis, with MP2's correction to quadruple zeta. A member may never have been made. The check that follows covers only the members that are marked as within it. On 30 measured exchange enthalpies (nearly all the mean, per ligand, of replacing all of a centre's halides, methyls or hydrides with HF or water), ωB97M-V is off by a mean of 5 kJ/mol (11%), and passes the marks that were set beforehand."], "members": [{"member": "SnMe(NMe2)3 (X = Me)", "ωB97M-V": -42.9, "PBE0-D3(BJ)": -38.8, "r²SCAN-D4": -50.9, "ωB97M(2)": -46.2, "CCSD(T)": -42.4}, {"member": "Sn(iPr)(NMe2)3 (X = iPr, isopropyl)", "ωB97M-V": -44.8, "PBE0-D3(BJ)": -41.2, "r²SCAN-D4": -53.0, "ωB97M(2)": -47.7, "CCSD(T)": -42.3}, {"member": "Sn(tBu)(NMe2)3 (X = tBu, tert-butyl)", "ωB97M-V": -49.6, "PBE0-D3(BJ)": -45.9, "r²SCAN-D4": -58.2, "ωB97M(2)": -52.3, "CCSD(T)": -46.5}, {"member": "Sn(NMe2)4 (X = NMe2, dimethylamido)", "ωB97M-V": -23.6, "PBE0-D3(BJ)": -23.0, "r²SCAN-D4": -29.4, "ωB97M(2)": -24.0, "CCSD(T)": -19.2}], "agreement": {"margin": 4.0, "all methods": {"on_each_member's_sign": {"agree": 4, "disagree": 0}, "on_each_pair's_order": {"agree": 5, "disagree": 0, "too_close_to_tell": 1}}, "PBE0-D3(BJ) against ωB97M-V": {"on_each_member's_sign": {"agree": 4, "disagree": 0}, "on_each_pair's_order": {"agree": 5, "disagree": 0, "too_close_to_tell": 1}, "mean_difference": 3.0, "mean_absolute_difference_as_percent_of_the_mean_size": 7.5, "mean_absolute_difference_in_changes_between_members_as_percent_of_their_mean_size": 13.3}, "r²SCAN-D4 against ωB97M-V": {"on_each_member's_sign": {"agree": 4, "disagree": 0}, "on_each_pair's_order": {"agree": 5, "disagree": 0, "too_close_to_tell": 1}, "mean_difference": -7.65, "mean_absolute_difference_as_percent_of_the_mean_size": 19.0, "mean_absolute_difference_in_changes_between_members_as_percent_of_their_mean_size": 10.8}, "ωB97M(2) against ωB97M-V": {"on_each_member's_sign": {"agree": 4, "disagree": 0}, "on_each_pair's_order": {"agree": 5, "disagree": 0, "too_close_to_tell": 1}, "mean_difference": -2.33, "mean_absolute_difference_as_percent_of_the_mean_size": 5.8, "mean_absolute_difference_in_changes_between_members_as_percent_of_their_mean_size": 11.1}, "CCSD(T) against ωB97M-V": {"on_each_member's_sign": {"agree": 4, "disagree": 0}, "on_each_pair's_order": {"agree": 5, "disagree": 0, "too_close_to_tell": 1}, "mean_difference": 2.63, "mean_absolute_difference_as_percent_of_the_mean_size": 6.5, "mean_absolute_difference_in_changes_between_members_as_percent_of_their_mean_size": 15.4}}}, {"quantity": "the saddle point's enthalpy over the separate reactants at 298 K, in kJ/mol", "methods_and_checks": ["Single points, in Gaussian bases, on PBE0-D3(BJ) structures, with shared vibrational and spin–orbit terms. CCSD(T) is in a triple-zeta basis, with MP2's correction to quadruple zeta. A member may never have been made. The check that follows covers only the members that are marked as within it. A check on 9 measured activation energies (of β-hydride elimination from alkyls of B, Al and Ga, and of the decay of SiH4, Si2H6 and GeH4) missed its marks, as only 5 gave a saddle in PBE0. With ωB97M-V added for such saddles, 9 of the same cases give one, and ωB97M-V is off by a mean of 10 kJ/mol (6.3%), and most on Si2H6, whose saddle lies under its products. Its changes between like molecules are 83% off, and too few are clear for a verdict. Any complex of the two reactants isn't calculated here. Where a Lewis acid meets a base such as NH3 or H2O, the barrier from their complex can be higher by 100 kJ/mol or more."], "members": [{"member": "SnMe(NMe2)3 (X = Me)", "ωB97M-V": 129.8, "PBE0-D3(BJ)": 122.4, "r²SCAN-D4": 105.6, "ωB97M(2)": 133.6, "CCSD(T)": 137.0}, {"member": "Sn(iPr)(NMe2)3 (X = iPr, isopropyl)", "ωB97M-V": 140.8, "PBE0-D3(BJ)": 131.5, "r²SCAN-D4": 114.8, "ωB97M(2)": 142.7, "CCSD(T)": 146.7}, {"member": "Sn(tBu)(NMe2)3 (X = tBu, tert-butyl)", "ωB97M-V": 152.0, "PBE0-D3(BJ)": 144.5, "r²SCAN-D4": 125.2, "ωB97M(2)": 154.5, "CCSD(T)": 158.5}, {"member": "Sn(NMe2)4 (X = NMe2, dimethylamido)", "note": "The saddle lies below the separate reactants, which first bind to each other.", "ωB97M-V": -3.8, "PBE0-D3(BJ)": -9.9, "r²SCAN-D4": -20.3, "ωB97M(2)": -2.0, "CCSD(T)": 0.7}], "agreement": {"margin": 4.0, "all methods": {"on_each_member's_sign": {"agree": 3, "disagree": 0, "too_close_to_tell": 1}, "on_each_pair's_order": {"agree": 6, "disagree": 0}}, "PBE0-D3(BJ) against ωB97M-V": {"on_each_member's_sign": {"agree": 3, "disagree": 0, "too_close_to_tell": 1}, "on_each_pair's_order": {"agree": 6, "disagree": 0}, "mean_difference": -7.58, "mean_absolute_difference_as_percent_of_the_mean_size": 7.1, "mean_absolute_difference_in_changes_between_members_as_percent_of_their_mean_size": 2.0}, "r²SCAN-D4 against ωB97M-V": {"on_each_member's_sign": {"agree": 3, "disagree": 0, "too_close_to_tell": 1}, "on_each_pair's_order": {"agree": 6, "disagree": 0}, "mean_difference": -23.4, "mean_absolute_difference_as_percent_of_the_mean_size": 21.9, "mean_absolute_difference_in_changes_between_members_as_percent_of_their_mean_size": 6.8}, "ωB97M(2) against ωB97M-V": {"on_each_member's_sign": {"agree": 3, "disagree": 0, "too_close_to_tell": 1}, "on_each_pair's_order": {"agree": 6, "disagree": 0}, "mean_difference": 2.5, "mean_absolute_difference_as_percent_of_the_mean_size": 2.3, "mean_absolute_difference_in_changes_between_members_as_percent_of_their_mean_size": 1.4}, "CCSD(T) against ωB97M-V": {"on_each_member's_sign": {"agree": 3, "disagree": 0, "too_close_to_tell": 1}, "on_each_pair's_order": {"agree": 6, "disagree": 0}, "mean_difference": 6.02, "mean_absolute_difference_as_percent_of_the_mean_size": 5.7, "mean_absolute_difference_in_changes_between_members_as_percent_of_their_mean_size": 1.8}}}]}